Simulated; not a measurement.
{"formula": "La2O3", "space_group": "Ia-3", "property": "self-trapping of a carrier as a small polaron", "of": {"carrier": "electron"}, "method": {"name": "r²SCAN supercell at one k-point, searched from several distortions in PBEsol, with the carrier's self-interaction avoided by taking its energy from an orbital of the distorted, neutral cell and its forces from a run with a twentieth of it, and corrected for the cell's size", "program": "VASP 6.6.1, with our DFT code for the permittivities, and pydefect 0.10.1 for the correction", "known_error": "In 34 cases in oxides and halides, of which only three were free holes, it agreed with measurement on whether a carrier traps itself."}, "notes": ["The remaining notes are on the crystal's structure and ground state.", "The gap in r²SCAN is typically 20 to 30% too narrow, by our tests."], "caution": "Some of these results are doubtful; see the notes after them.", "values": {"trapping_energy_eV": null}, "structure": {"cell": {"a": 11.379}, "sites": [["La", "8a", 0, 0, 0], ["La", "24d", 0.2789, 0, 0.25], ["O", "48e", 0.102, 0.1393, 0.6285]], "relaxed_in": "r²SCAN", "starting_structure": "a calculated one from the Materials Project"}, "ground_state": {"method": "r²SCAN", "program": "our DFT code", "energy_above_hull_meV_per_atom": 0, "magnetic_order": "none"}, "notes_on_the_results": {"notes": ["The supercell has 80 atoms, and its images lie 11.4 Å apart. In that cell, at one mean-value k-point, away from Γ, VASP relaxed three starting distortions with PBEsol, and then with r²SCAN the lowest that stayed localised. In r²SCAN, at that k-point, the undistorted cell's lowest empty orbital is 74% on La and 26% on O, counting only what lies within spheres about the atoms, which would miss much of it if it is s-like. The electron's level is the energy of the lowest empty orbital of the distorted, neutral cell.", "Self-trapping energy: not settled, since the electron is bound by 0.36 eV on La, whose empty 4f levels r²SCAN puts too low, so neither the site nor the energy can be trusted.", "In the lowest state whose relaxation finished in r²SCAN, the electron traps itself and gains 0.36 eV over a free one at the conduction-band bottom, and its level lies 1.26 eV below that edge. These numbers, and the structure below, are only for information and may be wrong.", "21% of its orbital is on one La, with 54% in all on three more La nearby. The first La's 6 bonds to O, of 2.45 Å, lengthen by between 0.00 and 0.06 Å.", "These energies already include pydefect's correction for the cell's small size, mostly for the ions' polarisation beyond it. It lowers the electron's energy by 0.33 eV and deepens its level by 0.61 eV, but those parts depend on the supercell. The correction uses a high-frequency permittivity of 4.0, and a static permittivity of 17.3.", "Another form of this crystal is 3 meV per atom lower, so this one may be unstable to a distortion that this supercell can't hold."]}, "run_times": {"this_property": ["Our DFT code, r²SCAN single point (40 atoms, 3×3×3 k-mesh): 14 s on 4 vCPUs (AMD EPYC).", "Our DFT code, r²SCAN DFPT Γ-point phonons, permittivity and Born charges with their ground state (40 atoms, 3×3×3 k-mesh, further k-points of its own for the field's response): 2.3 min on 16 vCPUs (AMD EPYC).", "pydefect, finite-size charge corrections, 4 runs: 3 to 5 s each on 4 vCPUs (AMD EPYC), summing to 17 s."]}}